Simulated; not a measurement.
{"title": "First ligand exchange, on hydroxylated monoclinic ZrO₂(-111), with 2.3 terminal OH, 2.3 bridging OH and 2.3 H₂O per nm²: AlCl₃ monomer binds at O–H and loses Cl as HCl", "sort": "first ligand exchange", "process": "Steps of this sort occur in a precursor's half-cycle of atomic layer deposition. These molecules and this surface are one of many combinations that were calculated for comparison, and need not be a working process.", "equation": "O–H* + AlCl₃ → O–AlCl₂* + HCl", "notation": "A star marks what is bound to the surface. AlCl₃ arrives as a monomer. Such compounds can form dimers or chains, and the energies leave out what it takes to part those.", "surface": "hydroxylated monoclinic ZrO₂(-111), with 2.3 terminal OH, 2.3 bridging OH and 2.3 H₂O per nm²", "molecules": ["AlCl₃, aluminium trichloride", "HCl, hydrogen chloride"], "series": [{"series": "on several surfaces: AlCl₃ monomer binds at X–H and loses Cl as HCl", "what_changes": "the surface", "here": "hydroxylated monoclinic ZrO₂(-111), with 2.3 terminal OH, 2.3 bridging OH and 2.3 H₂O per nm²"}, {"series": "on hydroxylated monoclinic ZrO₂(-111), with 2.3 terminal OH, 2.3 bridging OH and 2.3 H₂O per nm²: MCl₃ binds at O–H and loses Cl as HCl", "what_changes": "the central atom M", "here": "Al (monomer)"}, {"series": "on hydroxylated monoclinic ZrO₂(-111), with 2.3 terminal OH, 2.3 bridging OH and 2.3 H₂O per nm²: AlL₃ binds at O–H and loses L as HL", "what_changes": "the ligand L", "here": "Cl (monomer)"}], "method": {"slab": "The slab was cut from the bulk crystal, with 3 trilayers, of which the lowest is held. Water was partly split on it, at places that were sought with the learned potential PET-MAD and ranked in r²SCAN+rVV10. Its back has the same ending, which is held too. The cell has r²SCAN+rVV10's own lattice constants. For this record DFT relaxed all but the 54 held atoms of the slab's 144 (Zr₃₆H₂₄O₈₄), in a periodic cell of 11.97 by 12.18 Å at 114° (1.33 nm²) that is 27.5 Å high. Any DFT that went into making the slab beforehand, as for its lattice constants, was done in our DFT code, another plane-wave PAW code.", "dft": "Plane-wave PAW DFT in VASP 6.6.1, with a cutoff of 500 eV, the Γ point alone, Gaussian smearing of 0.01 eV and a dipole correction. Each gas is one molecule in a box, at the same cutoff. The PAW datasets are VASP's Al, Cl_h, H_GW, O_GW_new and Zr_sv_GW, whose projectors are applied in real space on slabs. Structures were converged on r²SCAN+rVV10's own forces, to 0.03 eV/Å unless a doubt says otherwise, by our optimiser, in which a learned potential only chooses the next point. Each energy is then a single point from a fresh start, with its total moment held at a whole number. Where a closed shell on a slab had orbitals that polarise easily, or a narrow gap, a start with opposed moments was tried too, and a triplet if that won, if the gap was narrow or, in r²SCAN+rVV10, if one atom had filled and empty levels close together. A molecule with a small gap was tried at other total moments. Other methods began from r²SCAN+rVV10's moments, and on a slab kept an open shell's total. The lowest state is given, and that search can miss a lower one. The values in HSE06-D3(BJ), rev-vdW-DF2 and RPBE are such single points on r²SCAN+rVV10's structures, and not those methods' own minima or saddles. RPBE has no dispersion term, so can put a state that dispersion binds, as it does a large adsorbed molecule, far too high. Short launches in RPBE start each run, seed its spins, and print the charges of r²SCAN+rVV10's orbitals, which they then hold still. Their energies and forces, of which VASP can warn, aren't used.", "search": "Paths were searched with the potential PET-MAD (PET-MAD-S 1.6, learned from r²SCAN without spin), with D3(BJ) added. From 30 choices of reacting atoms it relaxed 224 poses with the bonds half made, tried to climb from 38 of them to saddles, and drove the bonds from 20 other starts, and found 11 paths, repeats included. The choices were of these sorts: at an OH₂ bonded to one Zr, with that group's own hydrogen; at an OH bonded to one Zr, with that group's own hydrogen; at an OH bonded to two Zr, with that group's own hydrogen; at an OH₂ bonded to one Zr, with the proton of a neighbour, an OH bonded to one Zr; at an OH bonded to two Zr, with the proton of a neighbour, an OH bonded to one Zr; at an OH bonded to one Zr, with the proton of a neighbour, an OH₂ bonded to one Zr; at an OH bonded to one Zr, with the proton of a neighbour, an OH bonded to two Zr; at an OH bonded to one Zr, with that group's own hydrogen, from a start that also touches an OH₂ bonded to one Zr; and 4 more. A second learned potential made 173 further searches for saddles and relaxed 200 poses of the adsorbed gas. The path that is given began as the second potential's proposal. 7 of the lowest paths were then tried in DFT. The record gives one that runs downhill from the gas if there is one, and otherwise the lowest, preferring those without side reactions. Each saddle has a negative curvature in DFT, and was followed down on both sides. A lower path, or another reaction altogether, may exist. Any barrier between the gas and the path's start wasn't searched for in DFT.", "zero_point_terms": "They are harmonic, from the vibrations of 11 atoms at and around the reacting bonds, with all the others held. Each is for r²SCAN+rVV10's own states, and needn't suit a method whose value is between others. DFT's are from central differences of 0.03 Å, which soften the turning of an X–H, so that a free H₂'s or HF's reads up to about 200i cm⁻¹. "}, "known_errors": ["This sort of step missed our check against measurements. Against 4 measured apparent activation energies, of silanes with silica's OH and of water with Al–CH₃, with zero-point terms added, r²SCAN+rVV10 was off by 0.27 eV on average (31% of their mean size), and too low in 2. On the same structures the error was 0.26 eV (30%) in HSE06-D3(BJ), 0.28 eV (33%) in rev-vdW-DF2, 0.48 eV (56%) in RPBE. Of 5 differences over 0.3 eV between those cases, r²SCAN+rVV10 had the right sign in 3, and was off by 0.45 eV (55%) on average. One reference was measured in supercritical CO₂, and one is our slope through two measured rates. No barrier of a metal precursor, or on a nitride, was checked. As a rough test of energies, one molecule's ligand exchanges in r²SCAN+rVV10 released this share of a whole cycle's measured heat, which includes the film's condensation: 72% for Al₂O₃. These checks, and any counts of repeated searches, are from calculations in our DFT code, another code. On our DFT code's structures for 81 cases, VASP's barriers and energies differed from that code's by a mean 0.016 eV in r²SCAN+rVV10 (1.4% of their mean size), by 0.009 eV or less in HSE06-D3(BJ) and RPBE (under 1%), and by 0.031 eV in rev-vdW-DF2 (3%). In the 38 quickest of 64 cases that were repeated whole, r²SCAN+rVV10's values differed by a median 0.013 eV (1%). But three of those searches ended with another path or site, and had values up to fourfold, or 1.5 eV, apart.", "In 97 random steps of this kind, searched with one potential, a second search with twice the tries found a path more than 0.1 eV lower, or one with no barrier, in 16, where barriers averaged 0.9 eV. Three slower ones hadn't ended, and neither search can find a mechanism that wasn't among its routes.", "In our DFT code, a finer k-mesh moved barriers and reaction energies by under 0.01 eV on average (under 1%), and by 0.17 eV at most.", "Energies are electronic ones, extrapolated to no smearing, with no zero-point, thermal or entropy terms and no spin–orbit coupling. They hold for this slab and coverage, and the slab's size wasn't varied for this case."], "doubts": ["Some of these results are doubtful; see the notes after them."], "reacting_bonds": {"site_and_mechanism": "at an OH bonded to one Zr, with that group's own hydrogen, from a start that also touches an OH₂ bonded to one Zr", "bonds_to_form": ["H142–Cl146", "Al145–O131"], "bonds_to_break": ["O131–H142"], "pairs_that_the_search_drew_together": ["Al145–O134"], "bonds_free_to_break_or_stay": ["Al145–Cl146"]}, "outcome": "One saddle was found on the path. The path's largest rise is from the adsorbed complex to the products apart.", "values": [{"quantity": "barrier", "definition": "The energy of the saddle less that of the adsorbed complex. The path itself starts 0.54 eV above the latter, and no barrier between those two was calculated.", "eV": {"r²SCAN+rVV10": 1.09, "HSE06-D3(BJ)": 1.25, "rev-vdW-DF2": 1.03, "RPBE": 1.07}, "agreement": "The slab's 3 methods with dispersion span 0.22 eV, or 20% of r²SCAN+rVV10's value.", "zero_point_term_to_add_eV": {"r²SCAN+rVV10": -0.1}}, {"quantity": "saddle's energy from the gas", "definition": "The energy of the saddle less that of the reactants apart. It's negative where the saddle lies below the gas's level.", "eV": {"r²SCAN+rVV10": -2.37, "HSE06-D3(BJ)": -2.45, "rev-vdW-DF2": -2.01, "RPBE": -0.56}, "agreement": "The slab's 3 methods with dispersion agree on the sign, and span 0.44 eV, or 19% of r²SCAN+rVV10's value. RPBE, without dispersion, has the same sign as r²SCAN+rVV10.", "zero_point_term_to_add_eV": {"r²SCAN+rVV10": -0.09}}, {"quantity": "reverse barrier", "definition": "The energy of the saddle less that of the path's end.", "eV": {"r²SCAN+rVV10": 0.41, "HSE06-D3(BJ)": 0.44, "rev-vdW-DF2": 0.41, "RPBE": 0.52}, "agreement": "The slab's 3 methods with dispersion span 0.03 eV, or 7% of r²SCAN+rVV10's value.", "zero_point_term_to_add_eV": {"r²SCAN+rVV10": -0.03}}, {"quantity": "largest rise", "definition": "Each method's own largest rise from one state to a later one, between the reactants and the products, among the states that it calculated. In r²SCAN+rVV10 it's from the adsorbed complex to the products apart.", "eV": {"r²SCAN+rVV10": 1.36, "HSE06-D3(BJ)": 1.48, "rev-vdW-DF2": 1.25, "RPBE": 1.07}, "agreement": "The slab's 3 methods with dispersion span 0.23 eV, or 17% of r²SCAN+rVV10's value.", "zero_point_term_to_add_eV": {"r²SCAN+rVV10": -0.12}}, {"quantity": "adsorption energy", "definition": "The energy of the adsorbed complex less that of the reactants apart. It's negative where the gas binds. The value includes a change of the surface's own, in which Zr112–O133 parted. Places near the reacting sites were searched, and DFT also began from the lowest pose of a separate search over the whole face.", "eV": {"r²SCAN+rVV10": -3.46, "HSE06-D3(BJ)": -3.7, "rev-vdW-DF2": -3.04, "RPBE": -1.63}, "agreement": "The slab's 3 methods with dispersion agree on the sign, and span 0.66 eV, or 19% of r²SCAN+rVV10's value. RPBE, without dispersion, has the same sign as r²SCAN+rVV10.", "zero_point_term_to_add_eV": {"r²SCAN+rVV10": 0.01}}, {"quantity": "reaction energy", "definition": "The energy of the products apart less that of the reactants apart. It's negative where the step releases energy. The surface after was relaxed from this path's end, and may not be in its lowest form.", "eV": {"r²SCAN+rVV10": -2.1, "HSE06-D3(BJ)": -2.22, "rev-vdW-DF2": -1.79, "RPBE": -0.87}, "agreement": "The slab's 3 methods with dispersion agree on the sign, and span 0.43 eV, or 20% of r²SCAN+rVV10's value. RPBE, without dispersion, has the same sign as r²SCAN+rVV10.", "zero_point_term_to_add_eV": {"r²SCAN+rVV10": -0.1}}, {"quantity": "reaction energy to the lowest product found", "definition": "The same equation's energy, to the lowest product of a separate search over sites and conformers, which a learned potential proposed and DFT relaxed. No path to that product was calculated. This case's series take this value. Its route or site, before it relaxed: at an OH bonded to one Zr, with the proton of a neighbour, an OH bonded to two Zr. In it O126 is bonded to Al145, Zr100 and Zr117; O132 is bonded to H143, Al145 and Zr104; Al145 is bonded to O126, O132, Cl148 and Cl146.", "eV": {"r²SCAN+rVV10": -2.18, "HSE06-D3(BJ)": -2.31, "rev-vdW-DF2": -1.95, "RPBE": -1.21}, "agreement": "The slab's 3 methods with dispersion agree on the sign, and span 0.36 eV, or 17% of r²SCAN+rVV10's value. RPBE, without dispersion, has the same sign as r²SCAN+rVV10."}, {"quantity": "reaction energy before anything leaves", "definition": "The energy of the path's end less that of the reactants apart.", "eV": {"r²SCAN+rVV10": -2.77, "HSE06-D3(BJ)": -2.89, "rev-vdW-DF2": -2.43, "RPBE": -1.08}, "agreement": "The slab's 3 methods with dispersion agree on the sign, and span 0.46 eV, or 17% of r²SCAN+rVV10's value. RPBE, without dispersion, has the same sign as r²SCAN+rVV10.", "zero_point_term_to_add_eV": {"r²SCAN+rVV10": -0.06}}, {"quantity": "desorption energy of what leaves", "definition": "The energy of the products apart less that of the path's end. It includes the surface's relaxation afterwards, and no barrier to it was searched for.", "eV": {"r²SCAN+rVV10": 0.67, "HSE06-D3(BJ)": 0.67, "rev-vdW-DF2": 0.64, "RPBE": 0.21}, "agreement": "The slab's 3 methods with dispersion agree on the sign, and span 0.03 eV, or 4% of r²SCAN+rVV10's value. RPBE, without dispersion, has the same sign as r²SCAN+rVV10.", "zero_point_term_to_add_eV": {"r²SCAN+rVV10": -0.04}}], "rate_constants": {"about": "log₁₀ of rates in s⁻¹ over one saddle at one site, by harmonic transition-state theory. Each takes its method's energies, and r²SCAN+rVV10's quantum vibrations of the atoms that the zero-point terms cover, with those under 50 cm⁻¹ raised to that. The spread is that of the methods with dispersion. It isn't the whole error, since tunnelling, other paths, anharmonic motion and the other atoms' entropy are left out. None is given where a barrier is too low for the theory, or from a molecule that the method binds by under 3kT. They haven't been checked against measurements, and aren't rates of growth or etching.", "tables": [{"of": "From the adsorbed complex over the saddle. The molecule can desorb instead, so this doesn't rank gases by how readily they react. The products lie above this saddle, so the whole step can be far slower.", "rates": [{"celsius": 100, "log10_per_second": {"r²SCAN+rVV10": -0.8, "HSE06-D3(BJ)": -2.9, "rev-vdW-DF2": 0.1, "RPBE": -0.6}, "spread_in_decades": 3.0}, {"celsius": 200, "log10_per_second": {"r²SCAN+rVV10": 2.0, "HSE06-D3(BJ)": 0.3, "rev-vdW-DF2": 2.7, "RPBE": 2.2}, "spread_in_decades": 2.4}, {"celsius": 300, "log10_per_second": {"r²SCAN+rVV10": 3.9, "HSE06-D3(BJ)": 2.5, "rev-vdW-DF2": 4.4, "RPBE": 4.0}, "spread_in_decades": 1.9}, {"celsius": 400, "log10_per_second": {"r²SCAN+rVV10": 5.2, "HSE06-D3(BJ)": 4.0, "rev-vdW-DF2": 5.6, "RPBE": 5.3}, "spread_in_decades": 1.6}]}, {"of": "Backwards from the path's end over the saddle. The molecule can desorb instead, so this doesn't rank gases by how readily they react.", "rates": [{"celsius": 100, "log10_per_second": {"r²SCAN+rVV10": 7.3, "HSE06-D3(BJ)": 6.9, "rev-vdW-DF2": 7.2, "RPBE": 5.7}, "spread_in_decades": 0.4}, {"celsius": 200, "log10_per_second": {"r²SCAN+rVV10": 8.4, "HSE06-D3(BJ)": 8.0, "rev-vdW-DF2": 8.3, "RPBE": 7.2}, "spread_in_decades": 0.4}, {"celsius": 300, "log10_per_second": {"r²SCAN+rVV10": 9.1, "HSE06-D3(BJ)": 8.8, "rev-vdW-DF2": 9.0, "RPBE": 8.1}, "spread_in_decades": 0.3}, {"celsius": 400, "log10_per_second": {"r²SCAN+rVV10": 9.6, "HSE06-D3(BJ)": 9.3, "rev-vdW-DF2": 9.5, "RPBE": null}, "spread_in_decades": 0.3}]}]}, "notes": ["HSE06-D3(BJ)'s exact exchange is on VASP's coarser grid (PRECFOCK = Fast). "], "states": {"about": "All of these are r²SCAN+rVV10's, unless a key names another method. An atom's number is its place in the cell, and a bonded neighbour is any atom within about 1.3 times the sum of the covalent radii, which at a saddle can be a mere contact. Energies count from the surface before the step, with any arriving gas far away. An imaginary wavenumber is from DFT's curvature along a direction that the optimiser's model gave, so its size is roughly a lower limit. Stiff vibrations are the harmonic ones above 1300 cm⁻¹, of the atoms around the reacting bonds alone. A slab's gap and edges are those of the whole thin slab at its k-points, surface states and underside included, so they aren't the material's own. Where a molecule has no bound empty level, its LUMO is a state of its box. The dipole is the whole cell's, and is positive where its positive end is on top. Bader's charges are from VASP's smooth valence density, in basins that critic2 found, and in tests lay up to 0.23 e from those of our DFT code (about 6% of Si's, and 10% of H's). ", "in_order": [{"state": "the surface before the step", "is": "a minimum", "lengths_Å": {"O131–H142": 0.96}, "stiff_vibrations_per_cm": [1656, 2918, 3722, 3794], "bonded_neighbours_Å": {"O131": "H142 0.96, Zr105 2.11", "O134": "H140 0.97, H138 1.01, Zr113 2.32", "H142": "O131 0.96"}, "bader_charges_e": {"O131": -1.32, "O134": -1.33, "H142": 0.63}, "gap_eV": {"r²SCAN+rVV10": 4.48, "HSE06-D3(BJ)": 5.58}, "band_edges_from_the_vacuum_eV": {"r²SCAN+rVV10": {"highest_filled": -6.65, "lowest_empty": -2.17}, "HSE06-D3(BJ)": {"highest_filled": -7.37, "lowest_empty": -1.79}}, "dipole_e_Å": -0.01}, {"state": "the arriving gas", "is": "a molecule of AlCl₃", "lengths_Å": {"Al145–Cl146": 2.06}, "bonded_neighbours_Å": {"Al145": "Cl148 2.06, Cl147 2.06, Cl146 2.06", "Cl146": "Al145 2.06"}, "bader_charges_e": {"Al145": 2.36, "Cl146": -0.79}, "homo_lumo_gap_eV": {"r²SCAN+rVV10": 6.52, "HSE06-D3(BJ)": 7.16}}, {"state": "the adsorbed complex", "is": "a minimum off the path, the lowest that was found with the gas whole, which may lie at another site", "energy_eV": -3.46, "lengths_Å": {"Al145–Cl146": 2.18, "Al145–O130": 1.83, "Al145–O118": 1.9}, "stiff_vibrations_per_cm": [1661, 2606, 3772, 3818], "bonded_neighbours_Å": {"O118": "Al145 1.90, Zr103 2.25, Zr115 2.32, Zr112 2.34", "O130": "H144 0.97, Al145 1.83, Zr103 2.21", "Al145": "O130 1.83, O118 1.90, Cl146 2.18, Cl147 2.26, Cl148 2.28", "Cl146": "Al145 2.18"}, "bader_charges_e": {"O118": -1.48, "O130": -1.45, "Al145": 2.45, "Cl146": -0.82, "sum over the atoms from the gas": 0.05}, "gap_eV": {"r²SCAN+rVV10": 4.12, "HSE06-D3(BJ)": 5.13}, "dipole_e_Å": -0.61, "other_bonds_since_the_reactants": "Zr112–Cl148, Zr115–Cl147, Zr116–O133, O118–Al145 and O130–Al145 formed, and Zr112–O133 parted"}, {"state": "the path's start", "is": "a minimum", "energy_eV": -2.92, "lengths_Å": {"H142–Cl146": 2.34, "Al145–O131": 4.18, "O131–H142": 0.98, "Al145–O134": 1.82, "Al145–Cl146": 2.39}, "other_bonds_since_the_reactants": "Zr105–Cl146, O110–Al145, Zr115–Cl148, Zr117–O131 and O131–H138 formed, and Zr105–O131 and O134–H138 parted"}, {"state": "the saddle", "is": "a saddle", "energy_eV": -2.37, "lengths_Å": {"H142–Cl146": 1.48, "Al145–O131": 1.91, "O131–H142": 1.31, "Al145–O134": 1.77, "Al145–Cl146": 3.41}, "angles_deg": {"O131–H142–Cl146": 169, "Al145–Cl146–H142": 39, "H142–O131–Al145": 97, "Cl146–Al145–O131": 55}, "imaginary_wavenumber_per_cm": 249, "stiff_vibrations_per_cm": [1306, 3702, 3846], "bonded_neighbours_Å": {"O131": "H138 0.97, Al145 1.91, Zr105 2.40", "O134": "H140 0.96, Al145 1.77, Zr113 2.16", "H142": "Cl146 1.48", "Al145": "O134 1.77, O131 1.91, O110 1.92, Cl147 2.20, Cl148 2.28", "Cl146": "H142 1.48"}, "bader_charges_e": {"O131": -1.38, "O134": -1.42, "H142": 0.49, "Al145": 2.47, "Cl146": -0.58}, "gap_eV": {"r²SCAN+rVV10": 4.21, "HSE06-D3(BJ)": 5.24}, "dipole_e_Å": -0.76, "other_bonds_since_the_reactants": "O110–Al145, Zr115–Cl148 and O131–H138 formed, and O134–H138 parted"}, {"state": "the path's end", "is": "a minimum", "energy_eV": -2.77, "lengths_Å": {"H142–Cl146": 1.35, "Al145–O131": 1.81, "O131–H142": 2.99, "Al145–O134": 1.78, "Al145–Cl146": 3.76}, "stiff_vibrations_per_cm": [2022, 3821, 3836], "bonded_neighbours_Å": {"O131": "H138 0.96, Al145 1.81, Zr105 2.18", "O134": "H140 0.96, Al145 1.78, Zr113 2.23", "H142": "Cl146 1.35", "Al145": "O134 1.78, O131 1.81, O110 1.90, Cl147 2.27, Cl148 2.30", "Cl146": "H142 1.35"}, "bader_charges_e": {"O131": -1.46, "O134": -1.44, "H142": 0.39, "Al145": 2.47, "Cl146": -0.46}, "gap_eV": {"r²SCAN+rVV10": 4.46, "HSE06-D3(BJ)": 5.56}, "dipole_e_Å": -0.47, "other_bonds_since_the_reactants": "O110–Al145, Zr115–Cl148 and O131–H138 formed, and O134–H138 parted"}, {"state": "the surface after the step", "is": "a minimum", "lengths_Å": {"Al145–O131": 1.81, "Al145–O134": 1.78}, "stiff_vibrations_per_cm": [3824, 3849], "bonded_neighbours_Å": {"O131": "H138 0.96, Al145 1.81, Zr105 2.17", "O134": "H140 0.96, Al145 1.78, Zr113 2.20", "Al145": "O134 1.78, O131 1.81, O110 1.94, Cl147 2.20, Cl148 2.34"}, "bader_charges_e": {"O131": -1.44, "O134": -1.42, "Al145": 2.47}, "gap_eV": {"r²SCAN+rVV10": 4.25, "HSE06-D3(BJ)": 5.27}, "band_edges_from_the_vacuum_eV": {"r²SCAN+rVV10": {"highest_filled": -7.12, "lowest_empty": -2.87}, "HSE06-D3(BJ)": {"highest_filled": -7.77, "lowest_empty": -2.5}}, "dipole_e_Å": -0.51, "other_bonds_since_the_reactants": "O110–Al145, Zr115–Cl148 and O131–H138 formed, and O134–H138 parted"}, {"state": "the leaving gas", "is": "a molecule of HCl", "lengths_Å": {"H142–Cl146": 1.28}, "stiff_vibrations_per_cm": [2978], "bonded_neighbours_Å": {"H142": "Cl146 1.28", "Cl146": "H142 1.28"}, "bader_charges_e": {"H142": 0.3, "Cl146": -0.3}, "homo_lumo_gap_eV": {"r²SCAN+rVV10": 7.79, "HSE06-D3(BJ)": 8.31}}]}, "structures": {"about": "Positions in Å of the reacting groups and the atoms that hold them, with the vacuum along +z. The slab is periodic in its plane, so two bonded atoms may be printed a cell apart. The minima and saddles are r²SCAN+rVV10's.", "the path's start": "Zr105 -3.54 9.43 14.74; O110 -5.41 8.96 15.71; Zr113 -6.78 10.83 15.07; Zr115 -6.93 7.25 15.28; Zr117 -0.59 11.06 15.27; O131 -1.53 10.80 17.37; O134 -6.59 10.71 17.21; H138 -2.04 11.51 17.79; H140 -6.35 11.51 17.70; H142 -1.95 9.96 17.63; Al145 -5.44 9.34 17.54; Cl146 -3.39 8.12 17.57; Cl147 -4.48 10.61 19.09; Cl148 -6.87 7.76 18.15", "the saddle": "Zr105 -3.57 9.46 14.84; O110 -5.47 8.91 15.71; Zr113 -6.80 10.85 15.05; Zr115 -6.92 7.26 15.29; Zr117 -0.56 11.04 15.17; O131 -3.68 9.58 17.24; O134 -6.48 10.82 17.19; H138 -3.29 10.21 17.86; H140 -6.41 11.58 17.76; H142 -3.29 8.44 17.77; Al145 -5.55 9.36 17.57; Cl146 -3.13 7.12 18.41; Cl147 -5.20 9.83 19.69; Cl148 -7.00 7.65 17.97", "the path's end": "Zr105 -3.54 9.46 14.84; O110 -5.52 8.92 15.59; Zr113 -6.79 10.82 15.06; Zr115 -6.94 7.27 15.27; Zr117 -0.56 11.04 15.16; O131 -3.67 9.50 17.01; O134 -6.35 10.78 17.24; H138 -2.95 9.52 17.64; H140 -6.06 11.62 17.63; H142 -3.91 7.65 19.34; Al145 -5.41 9.29 17.46; Cl146 -3.34 6.50 18.90; Cl147 -4.81 9.35 19.65; Cl148 -6.97 7.68 17.94"}, "notes_on_the_results": {"doubts": ["The path's start lies 0.54 eV above the adsorbed complex. No path up to it was converged, so a higher saddle may lie there. Or a much easier way may start from that complex.", "By the path's start, O134–H138 parted too. The equation doesn't show that, and the energies include it."]}, "run_times": ["search for the step's paths with the learned potential PET-MAD and D3(BJ) (148 atoms): 10,354 s on 16 vCPUs (AMD EPYC).", "first guesses at the step's saddles with the learned potential PET-MAD and D3(BJ) (148 atoms): 324 s on 16 vCPUs (Intel Xeon).", "searches for saddles and their ends with a learned potential, and not DFT, 3 runs (148 atoms): 39 to 402 s each on one shared H100.", "turning groups about their bonds, with no energies: 4 s on 4 vCPUs (AMD EPYC).", "relaxations with a learned potential, and not DFT, 2 runs (146 to 148 atoms): 36 to 49 s each on one shared H100.", "checks of the proposed structures with the learned potential PET-MAD and D3(BJ), 2 runs (148 atoms): 52 to 429 s each on 8 vCPUs (AMD EPYC, Intel Xeon).", "r²SCAN+rVV10 relaxation in VASP, with the learned potential PET-MAD choosing the steps, 12 runs (144 to 148 atoms): 428 to 1,172 s each on 32 vCPUs (AMD EPYC, Intel Xeon).", "r²SCAN+rVV10 single point in VASP, after a rough start in RPBE, 15 runs (144 to 148 atoms): 334 to 601 s each on 32 vCPUs (AMD EPYC, Intel Xeon).", "r²SCAN+rVV10 relaxation of a molecule in VASP, with the learned potential PET-MAD choosing the steps, 2 runs (2 to 4 atoms): 78 to 83 s each on 8 vCPUs (AMD EPYC).", "r²SCAN+rVV10 single point of a molecule in VASP, after a rough start in RPBE, 2 runs (2 to 4 atoms): 75 to 102 s each on 8 vCPUs (AMD EPYC, Intel Xeon).", "r²SCAN+rVV10 search for saddles and their ends in VASP, with the learned potential PET-MAD choosing the steps (148 atoms): 9,577 s on 32 vCPUs (Intel Xeon).", "search for the lowest product with the learned potential PET-MAD and D3(BJ) (148 atoms): 636 s on 16 vCPUs (AMD EPYC).", "rev-vdW-DF2 single point in VASP, after a rough start in RPBE, 6 runs (144 to 148 atoms): 454 to 922 s each on 16 vCPUs (AMD EPYC, Intel Xeon).", "RPBE single point in VASP, after a rough start in RPBE, 6 runs (144 to 148 atoms): 403 to 825 s each on 16 vCPUs (AMD EPYC, Intel Xeon).", "HSE06-D3(BJ) single point in VASP, after a rough start in RPBE, 6 runs (144 to 148 atoms): 1,067 to 1,848 s each on 32 vCPUs (AMD EPYC, Intel Xeon).", "rev-vdW-DF2 single point of a molecule in VASP, after a rough start in RPBE, 2 runs (2 to 4 atoms): 28 to 33 s each on 8 vCPUs (AMD EPYC, Intel Xeon).", "RPBE single point of a molecule in VASP, after a rough start in RPBE, 2 runs (2 to 4 atoms): 18 to 21 s each on 8 vCPUs (AMD EPYC, Intel Xeon).", "HSE06-D3(BJ) single point of a molecule in VASP, after a rough start in RPBE, 2 runs (2 to 4 atoms): 20 to 35 s each on 8 vCPUs (AMD EPYC, Intel Xeon).", "r²SCAN+rVV10 force constants by finite differences in VASP, 5 runs (144 to 148 atoms): 5,870 to 10,932 s each on 32 vCPUs (AMD EPYC, Intel Xeon).", "r²SCAN+rVV10 force constants by finite differences in VASP, 2 runs (2 to 4 atoms): 254 to 658 s each on 8 vCPUs (AMD EPYC, Intel Xeon)."]}